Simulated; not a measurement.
{"formula": "PtO2", "space_group": "P4_2/mnm", "property": "Seebeck coefficient against doping and temperature", "of": {"carriers": "holes"}, "method": {"name": "Boltzmann equation at a constant relaxation time, on r²SCAN's bands with spin–orbit coupling", "program": "The DFT code and BoltzTraP2 26.3.1", "known_error": "In our tests on six undoped semimetals at 300 K, it had the wrong sign in four, and missed the measured coefficients by 9 to 177 μV/K. In later tests with the DFT code on ScAs and WSi₂, whose bands overlap by over 1 eV, it had the right signs, and missed their small coefficients by up to 7 μV/K. Our only test on a doped crystal whose bands overlap by over 0.1 eV in r²SCAN was Cu₃SbSe₄, which is really a semiconductor, and there it missed measured coefficients by up to 340 μV/K."}, "notes": ["BoltzTraP2 interpolated the bands from 700 k-points that symmetry leaves distinct, and misses further points near the edges by about 2 meV.", "Each mass is that of one parabolic band with as many holes and the same conductivity or Seebeck coefficient. Those are of the holes alone, and count the undoped crystal's own among them.", "The values without an axis are for grains of all orientations side by side.", "While one sign of carrier conducts, the coefficient depends on how the relaxation time changes with energy, and not on its length. The second set of values has scattering in proportion to the density of states, which in doped crystals missed measurements by more, nearly always falling short, and sometimes had the wrong sign. Among undoped semimetals it had the measured sign in CoSi, NbP, NbAs, TaAs and ScAs, but on r²SCAN's bands not in Fe₂VAl.", "Doping only moves the Fermi level in the static crystal's bands, which is crude at 10²¹ per cm³. Phonon drag and polarons are left out, and whether the crystal can be so doped or so heated isn't calculated.", "The remaining notes are on the crystal's structure and ground state.", "A real form can lie above another if it is made at high pressure or temperature. DFT can also misrank two forms, as r²SCAN puts rutile above anatase, and hcp Co above bcc."], "caution": "Some of these results are doubtful; see the notes after them.", "structure": {"cell": {"a": 4.537, "c": 3.175}, "sites": [["Pt", "2a", 0, 0, 0], ["O", "4f", 0.3091, 0.3091, 0]], "relaxed_in": "r²SCAN", "starting_structure": "a calculated one from the Materials Project"}, "values": {"net_doping_per_cm3": [1e+18, 1e+19, 1e+20, 1e+21], "seebeck_coefficient_microvolt_per_K": {"300 K": [-30, -30, -29, -5], "600 K": [-45, -45, -42, -9], "900 K": [-56, -56, -53, -24]}, "seebeck_coefficient_with_scattering_by_density_of_states_microvolt_per_K": {"300 K": [10, 11, 14, 17], "600 K": [-23, -23, -21, -13], "900 K": [-61, -61, -59, -47]}, "seebeck_coefficient_by_axis_microvolt_per_K": {"a": {"300 K": [-21, -21, -20, -3], "600 K": [-36, -36, -34, -6], "900 K": [-50, -50, -48, -21]}, "c": {"300 K": [-50, -50, -49, -12], "600 K": [-64, -64, -61, -16], "900 K": [-66, -66, -63, -29]}}, "conductivity_over_relaxation_time_1e18_per_ohm_m_s": {"300 K": [47, 47, 46, 39], "600 K": [53, 53, 52, 47], "900 K": [66, 66, 65, 60]}, "conductivity_over_relaxation_time_by_axis_1e18_per_ohm_m_s": {"a": {"300 K": [49, 49, 48, 43], "600 K": [54, 54, 53, 50], "900 K": [65, 65, 65, 61]}, "c": {"300 K": [42, 42, 41, 31], "600 K": [50, 50, 49, 42], "900 K": [66, 66, 65, 59]}}, "undoped_seebeck_coefficient_microvolt_per_K": {"300 K": -30, "600 K": -45, "900 K": -56}, "undoped_seebeck_coefficient_with_scattering_by_density_of_states_microvolt_per_K": {"300 K": 10, "600 K": -23, "900 K": -61}, "undoped_seebeck_coefficient_by_axis_microvolt_per_K": {"a": {"300 K": -21, "600 K": -36, "900 K": -50}, "c": {"300 K": -50, "600 K": -64, "900 K": -66}}, "undoped_conductivity_over_relaxation_time_1e18_per_ohm_m_s": {"300 K": 47, "600 K": 53, "900 K": 66}, "undoped_conductivity_over_relaxation_time_by_axis_1e18_per_ohm_m_s": {"a": {"300 K": 49, "600 K": 54, "900 K": 65}, "c": {"300 K": 42, "600 K": 50, "900 K": 66}}, "undoped_carriers_of_each_sign_per_cm3": {"300 K": 6e+20, "600 K": 8.1e+20, "900 K": 1.2e+21}, "fermi_level_below_the_valence_band_top_eV": {"300 K": [0.09, 0.09, 0.1, 0.16], "600 K": [0.1, 0.1, 0.1, 0.16], "900 K": [0.1, 0.1, 0.1, 0.15]}, "conductivity_mass_in_electron_masses": {"300 K": [0.58, 0.58, 0.6, 0.89], "600 K": [0.82, 0.82, 0.84, 1.1], "900 K": [1.1, 1.1, 1.1, 1.3]}, "seebeck_mass_in_electron_masses": {"300 K": [0.86, 0.85, 0.82, 0.69], "600 K": [1.2, 1.2, 1.2, 1.4], "900 K": [1.7, 1.7, 1.7, 1.9]}, "overlap_of_these_bands_eV": 0.15}, "ground_state": {"method": "r²SCAN", "program": "dft", "energy_above_hull_meV_per_atom": 38, "magnetic_order": "none"}, "notes_on_the_results": {"notes": ["The undoped crystal's own electrons and holes change the coefficient by 10 μV/K or more up to 10²¹ per cm³ at 300 K, up to 10²¹ at 600 K and up to 10²¹ at 900 K, and the second set's often at heavier doping and lower temperature too. Those values, of which some even have their sign reversed, hang on the overlap, and on giving electrons and holes the same relaxation time. r²SCAN can close a real gap. HSE06 gives these bands a gap of 0.74 eV.", "The bands have an overlap of 0.15 eV, against an overlap of 0.24 eV without spin–orbit coupling. A narrow gap or an overlap can change much with the method, and these results with it.", "Within 0.3 eV of their top, the valence bands have maxima at a point near k = (0.07, 0.06, 0.11) (one valley) and at a point near k = (0.19, 0.19, 0.5) (4 valleys, 0.22 eV lower). Here k is in the reciprocal axes of the conventional cell. Valleys with a barrier of under 15 meV between them count as one.", "If the real crystal has a gap, even HSE06 may leave it too narrow or closed, since the structure was relaxed without one, which can move the bonds that set it.", "The undoped values hang on the overlap, and the coefficient above all on the assumption that electrons and holes have the same relaxation time. At 300 K the two sets disagree even in its sign, so the bands alone don't settle it.", "No doping that was calculated gives the coefficient the carriers' own sign, so they have no power factor.", "The remaining notes are on the crystal's structure and ground state.", "The crystal lies 38 meV per atom above another structure of this formula, a measured one (COD 1530633) in space group Pnnm.", "Spin–orbit coupling takes the ground state's density of states at the Fermi level from 0.27 to 0.20 per eV per atom."]}, "run_times": {"this_property": ["r²SCAN+SOC single point with band energies, 4 runs (6 atoms, 784 k-points): from 7 s (bands at 181 k-points) to 12 s (bands at 232 k-points) on 16 vCPUs (AMD EPYC), summing to 38 s.", "BoltzTraP2, band interpolation and Boltzmann transport (6 atoms, 5 bands, 700 irreducible k-points): 36 s on 4 vCPUs (Intel Xeon).", "BoltzTraP2, band interpolation and search for valleys (6 atoms, 5 bands, 700 irreducible k-points): 31 s on 4 vCPUs (Intel Xeon).", "Together these used 15 vCPU-minutes."]}}